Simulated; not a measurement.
{"material": "amorphous SiO₂/largely crystalline HfO₂ with an oxide layer of 75% Ca and 25% Mg", "family": "dipole layers between amorphous silica and largely crystalline hafnia", "design": {"dopant": "Ca", "codopant": "Mg", "share": 25}, "added_cations_1e14_per_cm2": {"Ca": 5.44, "Mg": 1.81}, "method": "Learned potentials made this structure. NEP89 quenched the two films, and PET-MAD relaxed them, and then, with every mass set to 25 u, melted the middle of the stack at 5000 K, held it at 3200 K for 4.5 ps, cooled it to 1400 K in 9 ps and then to 100 K, and relaxed it. r²SCAN at 500 eV (PAW, Γ point, dipole correction) then relaxed it for up to 12 steps, towards 0.12 eV/Å. Atoms tagged 0 stayed where the potentials put them, and those tagged 2 moved as one body. The undoped stacks' and crystalline oxides' values were calculated beforehand in the DFT code, with the same PAW files. A threshold shift is the vacuum step of a blank, which is the same stack with a layer of HfO₂, less this stack's.", "check_against_measurements": "This method missed its check: for six elements, differences between mean shifts were 0.32 V off, where 0.25 was allowed and predicting no change gives 0.44. That supports a large change's direction, and not its size. The other quantities are unchecked. No measured shift was compared for Ca.", "limits": "There is no silicon channel, gate metal or fixed charge, and the layer was put at the interface by hand. The potentials have no explicit long-range electrostatics. PET-MAD's energies favour large dipoles more than r²SCAN's do, so it probably exaggerates differences between layers. The slab's free faces can set its gap. The melt's height is fixed by an assumed volume for each oxide, which the added thickness mostly repeats.", "note": "This is one small glass. Its step scatters from glass to glass by 0.6 to 1.2 V, depending on the layer, so only the mean of many is a prediction. A state's shares are as the DFT code divides it among the atoms, and another division would give other shares.", "zero_of_the_shifts": "The blank only adds HfO₂ to HfO₂, which should shift nothing, yet its vacuum step lies 0.26 ± 0.05 V from that of the stack with no layer, for an unknown cause. So the zero of these shifts is unsure by about that much, and those from the blank were mostly more negative than the measured ones.", "threshold_shift_of_all_cells_V": {"mean": -0.756, "standard_error": 0.079, "cells": 127, "mean_from_the_stack_with_no_layer": -0.495}, "r2SCAN": {"vacuum_step_hafnia_less_silica_eV": -1.47, "slab_gap_eV": 3.703, "highest_filled_state_shares": {"O": 0.94, "Si": 0.03, "Hf": 0.0, "Mg": 0.0, "Ca": 0.03}, "lowest_empty_state_shares": {"O": 0.4, "Si": 0.0, "Hf": 0.6, "Mg": 0.0, "Ca": 0.0}, "threshold_shift_V": 0.053, "largest_force_left_eV_per_angstrom": 0.078, "dopants": {"Ca": {"effective_coordination_number": 4.93, "oxygen_bond_angstrom": 2.342, "share_of_its_oxygens_on_Si": 0.6, "share_of_its_oxygens_on_Hf": 0.4}, "Mg": {"effective_coordination_number": 4.3, "oxygen_bond_angstrom": 2.058, "share_of_its_oxygens_on_Si": 0.33, "share_of_its_oxygens_on_Hf": 0.67}}, "Si_O_Si_bridges": 44, "oxygens_on_one_Si": 8, "O_O_bonds": 0}, "structure_from_the_learned_potentials": {"cell_angstrom": [10.5, 10.5, 29.0], "elements": "O O O O O O Si O O O O O Si Si O O Si O O Si O O Si Si O O O Si O Si Si O O O O O Si O O O Si O O Si Si Si O Si Si Si Si Si O O Si Si O O O O O Si O O Si O O O O O O O Hf O Hf Hf O Hf Hf Hf O Hf O O O O O O O Hf Hf O Hf Hf O O O O Hf O O O Hf O O O O Hf O O O O O Hf O O O Hf Hf Hf O Hf O O O Hf Hf O O O O O O O O O O Hf Hf O O O Hf O O Mg Ca O Mg O O O Ca O Ca O O Ca Ca Ca", "tags": "1101110100001111010000111111010101100110101000101111100111111001100000012111212122221221212121112122112121121112211121111222212211221222212111221111111111111111", "positions_angstrom": [[9.269, 2.435, 11.947], [7.384, 8.751, 12.243], [5.738, 10.232, 6.52], [1.573, 8.188, 14.764], [2.554, 3.454, 11.735], [3.824, 0.115, 10.973], [6.43, 6.566, 7.748], [4.04, 5.199, 10.524], [1.25, 0.537, 7.633], [0.655, 1.933, 5.513], [3.642, 8.702, 6.958], [6.142, 5.999, 9.27], [5.728, 2.333, 12.987], [4.923, 6.517, 10.24], [10.056, 1.323, 9.293], [9.648, 6.239, 11.355], [0.728, 7.141, 8.149], [2.147, 1.711, 9.744], [9.621, 7.134, 5.603], [8.644, 1.46, 8.488], [10.139, 5.967, 7.907], [3.02, 0.403, 5.84], [4.01, 3.727, 11.102], [6.425, 7.587, 12.825], [7.774, 4.34, 11.126], [4.882, 0.934, 13.233], [9.027, 0.005, 13.417], [2.277, 2.736, 13.164], [0.461, 9.756, 5.408], [2.414, 7.756, 13.455], [0.999, 1.764, 8.67], [4.991, 3.639, 12.378], [2.16, 6.698, 7.497], [0.886, 7.383, 9.734], [6.772, 1.88, 11.821], [4.944, 6.432, 7.034], [1.363, 0.512, 6.017], [7.806, 2.39, 9.501], [6.062, 7.824, 14.385], [7.773, 0.113, 8.262], [3.674, 1.162, 9.751], [8.379, 9.39, 6.091], [9.278, 2.415, 14.846], [7.14, 9.61, 7.148], [4.124, 10.233, 6.898], [3.674, 7.267, 7.669], [2.324, 1.108, 12.942], [10.28, 2.947, 6.498], [0.223, 7.467, 11.196], [8.5, 5.401, 12.091], [8.913, 9.054, 12.789], [7.921, 2.721, 11.07], [0.751, 3.129, 13.514], [0.056, 8.493, 7.554], [9.87, 8.713, 6.101], [3.593, 0.161, 12.579], [9.341, 7.993, 13.94], [1.461, 7.272, 12.238], [4.461, 2.563, 10.04], [3.054, 3.243, 14.451], [3.4, 6.615, 13.988], [9.252, 5.818, 6.55], [8.962, 2.128, 7.036], [5.325, 7.281, 11.615], [9.648, 3.008, 13.421], [9.746, 4.379, 5.907], [3.961, 7.389, 9.264], [6.796, 8.162, 7.812], [7.65, 5.815, 6.956], [4.055, 0.388, 8.391], [0.745, 3.134, 7.813], [3.355, 9.145, 13.136], [5.221, 6.625, 22.062], [10.133, 4.558, 18.523], [5.233, 0.155, 17.917], [8.713, 5.892, 17.949], [5.22, 2.741, 23.536], [6.973, 8.285, 19.519], [3.47, 4.037, 23.166], [1.821, 0.239, 17.935], [1.721, 2.742, 23.538], [6.972, 9.288, 23.163], [10.471, 0.258, 21.777], [6.971, 2.788, 21.581], [8.57, 10.062, 16.216], [5.223, 7.994, 23.533], [5.22, 10.434, 23.588], [3.575, 1.506, 17.91], [3.469, 2.787, 21.581], [1.542, 5.68, 18.097], [3.471, 9.288, 23.163], [8.812, 9.487, 19.722], [6.968, 4.037, 23.165], [0.112, 2.866, 19.448], [5.124, 9.349, 19.566], [1.991, 3.959, 19.06], [3.471, 0.26, 21.774], [7.039, 9.64, 18.083], [8.719, 6.624, 22.063], [10.474, 8.038, 21.577], [1.808, 9.336, 19.646], [8.716, 1.947, 19.833], [10.471, 9.285, 23.164], [1.708, 1.554, 19.9], [3.472, 5.51, 21.776], [1.62, 5.07, 16.207], [5.267, 1.57, 19.949], [1.72, 6.624, 22.061], [6.927, 1.621, 17.82], [8.657, 5.743, 16.035], [7.257, 4.57, 18.456], [8.721, 7.993, 23.534], [8.72, 10.434, 23.592], [6.83, 2.826, 19.375], [3.447, 6.608, 18.0], [3.427, 9.385, 17.664], [10.472, 2.785, 21.583], [8.782, 0.267, 18.071], [0.026, 8.339, 19.458], [3.5, 2.69, 19.488], [0.05, 9.682, 17.887], [5.222, 1.374, 22.063], [3.472, 8.037, 21.579], [1.72, 5.183, 23.588], [5.22, 5.184, 23.59], [5.374, 5.671, 18.078], [1.721, 1.374, 22.065], [8.722, 2.743, 23.538], [0.013, 7.04, 17.821], [4.952, 4.004, 19.136], [8.717, 5.183, 23.592], [6.969, 5.51, 21.776], [1.66, 6.814, 19.925], [6.974, 8.038, 21.578], [1.72, 7.992, 23.532], [6.973, 0.262, 21.775], [1.722, 10.433, 23.591], [3.455, 8.164, 19.417], [10.47, 4.038, 23.167], [6.887, 7.132, 17.722], [5.3, 6.84, 19.905], [8.673, 6.919, 19.856], [8.723, 1.375, 22.066], [10.468, 5.51, 21.778], [5.057, 5.228, 16.208], [3.387, 5.028, 15.143], [6.903, 4.961, 14.882], [10.474, 1.749, 17.845], [7.081, 8.687, 16.115], [1.631, 0.604, 16.053], [9.931, 8.835, 11.487], [5.565, 10.041, 16.07], [0.955, 2.742, 15.878], [9.173, 4.616, 13.375], [10.463, 6.374, 14.893], [7.292, 6.174, 12.836], [6.45, 2.822, 14.306], [3.99, 8.544, 15.524], [0.035, 9.85, 15.079], [7.519, 0.936, 14.843]]}, "structure_after_r2SCAN": {"cell_angstrom": [10.5, 10.5, 29.0], "elements": "O O O O O O Si O O O O O Si Si O O Si O O Si O O Si Si O O O Si O Si Si O O O O O Si O O O Si O O Si Si Si O Si Si Si Si Si O O Si Si O O O O O Si O O Si O O O O O O O Hf O Hf Hf O Hf Hf Hf O Hf O O O O O O O Hf Hf O Hf Hf O O O O Hf O O O Hf O O O O Hf O O O O O Hf O O O Hf Hf Hf O Hf O O O Hf Hf O O O O O O O O O O Hf Hf O O O Hf O O Mg Ca O Mg O O O Ca O Ca O O Ca Ca Ca", "tags": "1101110100001111010000111111010101100110101000101111100111111001100000012111212122221221212121112122112121121112211121111222212211221222212111221111111111111111", "positions_angstrom": [[9.243, 2.344, 11.965], [7.37, 8.661, 12.246], [5.738, 10.232, 6.52], [1.57, 8.057, 14.758], [2.586, 3.396, 11.743], [3.769, 0.048, 10.948], [6.43, 6.566, 7.748], [4.059, 5.145, 10.514], [1.25, 0.537, 7.633], [0.655, 1.933, 5.513], [3.642, 8.702, 6.958], [6.142, 5.999, 9.27], [5.718, 2.23, 12.99], [4.907, 6.485, 10.23], [10.057, 1.321, 9.29], [9.638, 6.161, 11.338], [0.728, 7.141, 8.149], [2.155, 1.723, 9.731], [9.621, 7.134, 5.603], [8.644, 1.46, 8.488], [10.139, 5.967, 7.907], [3.02, 0.403, 5.84], [4.046, 3.68, 11.123], [6.415, 7.49, 12.813], [7.767, 4.258, 11.131], [4.816, 0.864, 13.206], [8.999, -0.092, 13.448], [2.263, 2.646, 13.141], [0.461, 9.756, 5.408], [2.405, 7.648, 13.439], [0.999, 1.764, 8.67], [5.024, 3.585, 12.408], [2.16, 6.698, 7.497], [0.873, 7.365, 9.735], [6.75, 1.79, 11.811], [4.944, 6.432, 7.034], [1.363, 0.512, 6.017], [7.793, 2.36, 9.504], [6.057, 7.69, 14.378], [7.773, 0.113, 8.262], [3.666, 1.135, 9.755], [8.379, 9.39, 6.091], [9.317, 2.32, 14.857], [7.14, 9.61, 7.148], [4.124, 10.233, 6.898], [3.674, 7.267, 7.669], [2.256, 1.019, 12.902], [10.28, 2.947, 6.498], [0.206, 7.397, 11.196], [8.5, 5.318, 12.082], [8.89, 8.963, 12.804], [7.905, 2.641, 11.079], [0.751, 3.086, 13.489], [0.056, 8.493, 7.554], [9.87, 8.713, 6.101], [3.537, 0.081, 12.552], [9.316, 7.879, 13.939], [1.443, 7.171, 12.23], [4.492, 2.506, 10.072], [3.056, 3.095, 14.44], [3.405, 6.509, 13.951], [9.252, 5.818, 6.55], [8.962, 2.128, 7.036], [5.303, 7.229, 11.614], [9.649, 2.927, 13.425], [9.746, 4.379, 5.907], [3.961, 7.389, 9.264], [6.796, 8.162, 7.812], [7.65, 5.815, 6.956], [4.055, 0.388, 8.391], [0.745, 3.134, 7.813], [3.313, 9.063, 13.114], [5.287, 6.353, 22.033], [10.194, 4.32, 18.511], [5.29, -0.075, 17.921], [8.771, 5.649, 17.928], [5.286, 2.469, 23.506], [7.031, 8.036, 19.499], [3.536, 3.765, 23.136], [1.881, -0.003, 17.911], [1.787, 2.469, 23.508], [7.038, 9.016, 23.134], [10.537, -0.014, 21.748], [7.036, 2.515, 21.552], [8.618, 9.888, 16.229], [5.289, 7.721, 23.504], [5.286, 10.161, 23.558], [3.632, 1.261, 17.89], [3.534, 2.514, 21.551], [1.593, 5.437, 18.065], [3.536, 9.015, 23.134], [8.878, 9.225, 19.725], [7.034, 3.765, 23.136], [0.179, 2.619, 19.413], [5.173, 9.085, 19.547], [2.052, 3.67, 18.946], [3.536, -0.013, 21.744], [7.098, 9.433, 18.107], [8.784, 6.351, 22.034], [10.54, 7.766, 21.548], [1.874, 9.074, 19.623], [8.773, 1.675, 19.795], [10.537, 9.013, 23.135], [1.768, 1.296, 19.872], [3.538, 5.238, 21.747], [1.656, 4.906, 16.164], [5.333, 1.309, 19.912], [1.786, 6.351, 22.032], [6.973, 1.416, 17.767], [8.686, 5.582, 16.012], [7.317, 4.338, 18.438], [8.787, 7.72, 23.505], [8.786, 10.162, 23.563], [6.882, 2.585, 19.332], [3.502, 6.343, 17.994], [3.488, 9.141, 17.635], [10.537, 2.513, 21.554], [8.851, 0.033, 18.098], [0.089, 8.082, 19.434], [3.561, 2.437, 19.462], [0.105, 9.445, 17.881], [5.288, 1.102, 22.033], [3.538, 7.764, 21.549], [1.786, 4.911, 23.559], [5.286, 4.911, 23.561], [5.437, 5.433, 18.039], [1.786, 1.101, 22.036], [8.788, 2.47, 23.509], [0.07, 6.805, 17.783], [5.01, 3.731, 19.052], [8.783, 4.911, 23.562], [7.035, 5.237, 21.746], [1.711, 6.546, 19.898], [7.04, 7.766, 21.548], [1.786, 7.719, 23.503], [7.039, -0.011, 21.746], [1.787, 10.16, 23.561], [3.513, 7.903, 19.386], [10.535, 3.765, 23.138], [6.944, 6.912, 17.698], [5.366, 6.572, 19.879], [8.735, 6.657, 19.826], [8.788, 1.102, 22.037], [10.534, 5.237, 21.748], [5.109, 5.04, 16.166], [3.422, 4.901, 15.1], [6.939, 4.828, 14.838], [10.53, 1.518, 17.817], [7.145, 8.492, 16.087], [1.689, 0.408, 16.038], [9.917, 8.76, 11.514], [5.648, 9.874, 16.064], [1.014, 2.571, 15.862], [9.154, 4.53, 13.373], [10.493, 6.253, 14.908], [7.282, 6.086, 12.81], [6.458, 2.682, 14.312], [4.028, 8.452, 15.461], [0.047, 9.722, 15.054], [7.539, 0.844, 14.949]]}, "run_times": ["melt and quench of 2 cells with the learned potential PET-MAD, 64 runs (160 atoms): 1,933 to 5,438 s each on 4 vCPUs (AMD EPYC, Intel Xeon).", "r²SCAN relaxation, 127 runs (160 atoms): 93 to 488 s each on 16 vCPUs (AMD EPYC, Intel Xeon).", "HSE06 single point, 4 runs (160 atoms): 426 to 916 s each on 16 vCPUs (AMD EPYC, Intel Xeon)."]}